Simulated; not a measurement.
{"formula": "MgAg6Zn6", "space_group": "Immm", "property": "plasma frequency and Fermi velocity", "method": {"name": "r²SCAN", "program": "The DFT code and BoltzTraP2 26.3.1", "known_error": "In our tests on 28 metals, its plasma frequencies missed the measured ones by 13% in the median and were mostly too high, most of all in the magnets Fe and FeSn, at 1.7 and 2.6 times the measured."}, "notes": ["BoltzTraP2 interpolated the bands from 439 irreducible k-points. The sums over the Fermi surface are at 300 K, without spin–orbit coupling. The plasma frequency is Drude's, unscreened. All electrons are taken to have one mean free path λ, which isn't calculated. Correlations that make electrons heavier are left out."], "structure": {"cell": {"a": 5.129, "b": 8.943, "c": 9.162}, "sites": [["Mg", "2a", 0, 0, 0], ["Ag", "4g", 0, 0.342, 0], ["Ag", "4h", 0, 0.3186, 0.5], ["Ag", "4i", 0, 0, 0.3484], ["Zn", "4j", 0.5, 0, 0.2345], ["Zn", "8k", 0.25, 0.25, 0.25]], "relaxed_in": "r²SCAN", "starting_structure": "a calculated one from the Alexandria database"}, "values": {"plasma_frequency_eV": 5.98, "rms_fermi_velocity_1e5_m_per_s": 9.17, "resistivity_times_mean_free_path_1e-16_ohm_m2": 13.3, "lowest_plasma_frequency_eV": 5.47, "highest_plasma_frequency_eV": 6.27, "resistivity_times_mean_free_path_along_best_axis_1e-16_ohm_m2": 12.6, "resistivity_times_mean_free_path_along_worst_axis_1e-16_ohm_m2": 15.0}, "ground_state": {"method": "r²SCAN", "program": "dft", "energy_above_hull_meV_per_atom": 8, "magnetic_order": "none"}, "notes_on_the_results": {"notes": ["The plasma frequency is 6.27 eV along b, 6.17 along c and 5.47 along a, with a root mean square of 5.98. On their own k-mesh, these sums have 0.26 states per eV and atom at the Fermi level.", "The resistivity times λ is 12.6 × 10⁻¹⁶ Ω m² along b, 12.7 along c and 15.0 along a, with a harmonic mean of 13.3."]}, "run_times": {"this_property": ["r²SCAN single point with band energies, 5 runs (13 atoms, 256 k-points): from 13 s (bands at 71 k-points) to 28 s (bands at 320 k-points) on 16 vCPUs (AMD EPYC), summing to 1.9 min.", "BoltzTraP2, band interpolation and Boltzmann transport, 3 runs (13 atoms, 8 bands): from 13 s (71 irreducible k-points) to 18 s (439 irreducible k-points) on 4 vCPUs (AMD EPYC), summing to 46 s.", "Together these used 33 vCPU-minutes."]}}